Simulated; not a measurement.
{"material": "amorphous Si₅₉Ba₂₈Mg₁₃ oxide", "nominal_atomic_percent": {"Ba": 10.81, "Mg": 5.02, "O": 61.39, "Si": 22.78}, "how_its_cells_were_made": "The learned potential PET-MAD-S 1.6 cooled 6 melts of about 101 atoms (starting temperature 3700 to 4000 K) at 81 to 89 K/ps, with its pressure corrected to DFT's, to 45% of their starting temperature, and then to 300 K in a few ps. VASP, in r²SCAN+rVV10 without spin, then relaxed each glass's atoms and volume at 0 K. Springs kept the hot anions from pairing. So fast a quench leaves more disorder than a real glass has, and the composition may really crystallise or unmix.", "cell": "Number 1 of 6. One cell's values scatter about the glass's.", "atoms_in_the_cell": {"Ba": 11, "Mg": 5, "O": 62, "Si": 23}, "structure": {"method": "A learned potential's quench, last relaxed in r²SCAN+rVV10 by our DFT code.", "cubic_cell_side_angstrom": 11.566, "positions_angstrom": {"Ba": [[4.25, 6.44, 10.71], [2.22, 1.02, 3.79], [10.09, 3.28, 9.16], [1.78, 6.38, 6.57], [8.71, 9.81, 1.07], [3.81, 1.31, 8.56], [3.49, 10.49, 0.74], [10.04, 3.77, 5.45], [8.21, 0.03, 7.99], [6.61, 1.26, 3.26], [8.85, 7.9, 5.5]], "Mg": [[4.26, 3.81, 5.85], [5.61, 6.73, 6.89], [1.38, 2.21, 11.15], [7.78, 6.1, 11.15], [8.25, 8.24, 9.28]], "O": [[4.2, 7.58, 8.02], [1.45, 4.47, 3.07], [6.22, 6.39, 3.33], [2.99, 9.99, 8.16], [9.98, 2.15, 1.04], [7.46, 10.4, 5.71], [0.45, 4.46, 7.66], [8.04, 2.65, 7.62], [2.78, 10.2, 3.24], [11.23, 1.89, 3.5], [8.47, 5.4, 9.46], [0.7, 8.96, 7.23], [3.22, 3.41, 1.44], [8.65, 5.59, 3.84], [7.84, 0.66, 1.09], [7.42, 9.94, 9.85], [8.86, 1.31, 4.59], [5.53, 2.49, 0.34], [8.14, 5.83, 1.56], [9.34, 0.88, 10.35], [9.39, 7.94, 2.81], [0.26, 8.07, 0.54], [0.31, 3.85, 11.07], [11.2, 1.85, 6.78], [6.0, 9.83, 0.62], [9.44, 7.77, 10.87], [9.02, 5.57, 6.84], [10.98, 11.3, 5.21], [4.52, 5.78, 5.41], [7.28, 7.22, 7.91], [3.52, 3.25, 4.13], [6.78, 3.76, 3.02], [0.06, 5.98, 4.75], [6.66, 7.68, 10.72], [7.98, 2.94, 11.16], [6.51, 4.86, 7.6], [3.24, 1.51, 11.17], [10.3, 11.5, 2.59], [1.6, 11.44, 6.54], [2.96, 8.09, 0.7], [6.15, 8.08, 5.61], [2.72, 9.09, 5.67], [2.99, 3.77, 7.32], [4.07, 7.91, 3.8], [10.78, 5.64, 2.24], [1.56, 2.37, 9.11], [0.03, 6.38, 10.08], [3.86, 5.55, 2.83], [6.2, 4.9, 11.11], [5.99, 2.86, 9.34], [1.77, 5.88, 0.39], [1.36, 7.1, 2.7], [0.88, 1.12, 1.21], [4.9, 10.28, 4.81], [2.18, 4.93, 9.56], [5.45, 9.96, 7.38], [9.61, 8.85, 7.92], [5.46, 2.56, 6.78], [4.78, 9.41, 9.9], [10.99, 11.05, 7.94], [4.18, 1.06, 2.09], [11.51, 9.04, 9.74]], "Si": [[9.38, 6.39, 2.56], [6.07, 9.66, 5.83], [11.54, 0.35, 6.64], [0.52, 5.81, 3.24], [4.7, 6.43, 3.92], [3.62, 9.37, 4.28], [1.01, 5.21, 10.7], [2.01, 9.88, 6.87], [6.55, 3.2, 7.78], [10.19, 0.66, 4.1], [11.03, 1.33, 1.91], [1.73, 3.79, 8.34], [7.28, 5.22, 2.93], [3.05, 4.16, 2.89], [8.72, 1.54, 0.11], [7.94, 5.74, 7.99], [6.43, 3.35, 10.88], [4.06, 2.1, 0.88], [4.41, 9.14, 8.33], [11.04, 7.78, 10.71], [1.63, 7.36, 1.12], [6.25, 9.26, 10.73], [11.03, 9.44, 8.25]]}}, "density": {"method": "The volume that VASP's r²SCAN+rVV10 gave after the learned potential's quench.", "known_error": "It was 4% from the measured density (root mean square) in 45 oxide glasses and dense films.", "g_per_cm3": 3.51}, "thermal_conductivity": {"method": "Calculated by the harmonic theory of Allen and Feldman, in r²SCAN+rVV10 without spin, by our plane-wave PAW DFT code. That relaxed the cell's atoms again at its volume, to 0.003 eV/Å, and found its force constants by perturbation theory, at 500 eV and Γ. They were interpolated to 4×4×4 wavevectors, with the long-ranged forces of the Born charges. A mode's diffusivity sums its couplings to the others by the heat flux, and we gave that sum's delta function a Gaussian's standard deviation of 1.3 meV, which is four spacings of the lower half of the modes. The modes have Bose–Einstein statistics, and the structure is frozen at every temperature. Anharmonicity, the long free paths of sound waves, any electrons' heat and a film's interfaces are left out.", "known_error": "It usually reads low, and it failed its check on films. For about 55 bulk oxide glasses at room temperature, it gave a median 0.8 of the measured value, and 0.65 to 1.1 for eight in ten. About a quarter of those were measured as diffusivities, which we multiplied by our own heat capacities. For 19 oxide and nitride films the median was 0.8 too, but that range was 0.5 to 1.6, and it predicted the changes between one laboratory's films no better than assuming none. In–Zn and In–Ga–Zn oxides read 0.45 to 0.75, and no oxide of Hf or Zr could be checked. Other temperatures are nearly unchecked, and the cold values can be much lower still, as Si₃N₄'s was at 100 K.", "at_300_k_w_per_m_k": 0.539, "along_x_y_and_z_at_300_k_w_per_m_k": [0.618, 0.459, 0.541], "by_temperature_w_per_m_k": {"100 K": 0.305, "150 K": 0.395, "200 K": 0.458, "250 K": 0.504, "300 K": 0.539, "400 K": 0.588, "500 K": 0.619, "600 K": 0.639}}, "dielectric_response": {"method": "Perturbation theory in r²SCAN+rVV10 by our DFT code, on a shifted 2×2×2 mesh, with the ions' part from the harmonic modes at Γ. One soft mode can dominate that part in a cell.", "known_error": "These weren't themselves checked against measurements. In 356 oxide cells both constants were a median 2% above those of a method in VASP, whose static constant erred by about 25% against measured oxides. That one was 1.6 to 1.8 times too high for five of nine films with much La or Zr, and only 0.4 to 0.6 of the four highest measured constants, those of Nb₂O₅, SrTa₂O₆, LaLuO₃ and a bismuth borate.", "electronic_dielectric_constant": 2.58, "static_dielectric_constant": 8.0, "mean_born_charges_e": {"Ba": 2.62, "Mg": 1.98, "O": -1.74, "Si": 3.0}}, "run_times": ["r²SCAN+rVV10 relaxation, perturbation theory with a field and Allen–Feldman sums in our DFT code (101 atoms): 507 s on 16 vCPUs (AMD EPYC)."]}